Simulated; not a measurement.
{"formula": "Ba2SnBi2", "space_group": "Cmc2_1", "property": "Bader charges", "method": {"name": "r²SCAN+rVV10, with Bader's analysis of the density", "program": "our DFT code", "known_error": "In our tests on over 100 crystals, our DFT code's and VASP's mean charges of an element differed by 0.01 e in the median, and by about 0.3 e at most, in perchlorates, where our DFT code's match a calculation with all the electrons."}, "notes": ["Sites are numbered by element in the order of the structure's list, and are given only where an element's atoms differ by 0.05 e or more.", "A Bader charge is not an oxidation state: in a salt it's usually smaller, and in an alloy it also counts how the atoms share the space.", "Our own script averages the atoms' charges, and gives any maximum of the density on a bond between two like atoms of a non-metal or metalloid to those atoms.", "The values leave out spin–orbit coupling.", "The remaining notes are on the crystal's structure and ground state.", "Without spin–orbit coupling, the gap in r²SCAN+rVV10 of a compound of Pb, Bi or Po can be far wider than the real one, as it is in PbTe and Bi₂Te₃.", "With spin–orbit coupling a gap in r²SCAN+rVV10 is usually too narrow, so it needn't be nearer the real one than the gap without."], "structure": {"cell": {"a": 4.702, "b": 22.546, "c": 7.479}, "sites": [["Ba", "4a", 0, 0.0337, 0], ["Ba", "4a", 0, 0.1952, 0.3296], ["Sn", "4a", 0, 0.3927, 0.2105], ["Bi", "4a", 0, 0.1858, 0.8106], ["Bi", "4a", 0, 0.4205, 0.8276]], "relaxed_in": "r²SCAN+rVV10", "starting_structure": "a calculated one from the Alexandria database"}, "values": {"mean_charges_e": {"Ba": 1.26, "Sn": -0.17, "Bi": -1.17}, "charges_of_unlike_sites_e": {"Bi1": -1.04, "Bi2": -1.31}, "mean_basin_volumes_Å3": {"Ba": 30.9, "Sn": 36.2, "Bi": 50.1}}, "ground_state": {"method": "r²SCAN+rVV10", "program": "our DFT code", "energy_above_hull_meV_per_atom": 36, "magnetic_order": "none"}, "notes_on_the_results": {"notes": ["The remaining notes are on the crystal's structure and ground state.", "Spin–orbit coupling takes the ground state's density of states at the Fermi level from 0.00 to 0.03 per eV per atom."]}, "run_times": {"this_property": ["Our DFT code, r²SCAN+rVV10 single point with Bader charges (10 atoms, 135 k-points): 62 s on 4 vCPUs (Intel Xeon)."]}}